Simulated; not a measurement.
{"formula": "Na4NpO5", "space_group": "I4/m", "property": "Bader charges", "method": {"name": "r²SCAN+U (U = 1 eV on Np), with Bader's analysis of the density", "program": "our DFT code", "known_error": "In our tests on over 100 crystals, our DFT code's and VASP's mean charges of an element differed by 0.01 e in the median, and by about 0.3 e at most, in perchlorates, where our DFT code's match a calculation with all the electrons."}, "notes": ["Sites are numbered by element in the order of the structure's list, and are given only where an element's atoms differ by 0.05 e or more.", "A Bader charge is not an oxidation state: in a salt it's usually smaller, and in an alloy it also counts how the atoms share the space.", "Our own script averages the atoms' charges, and gives any maximum of the density on a bond between two like atoms of a non-metal or metalloid to those atoms.", "The values leave out spin–orbit coupling.", "The remaining notes are on the crystal's structure and ground state.", "The ground state's moments on neptunium are the spins alone, without the orbital moments that spin–orbit coupling brings. The real moments on neptunium, and their order, may be quite different, or they may vanish.", "With spin–orbit coupling a gap in r²SCAN+U is usually too narrow, so it needn't be nearer the real one than the gap without.", "r²SCAN+U can choose the wrong magnetic order, or give one to a crystal that really has none."], "caution": "The crystal's structure or ground state is in some doubt; see the notes after the results.", "values": {"mean_charges_e": {"Na": 0.87, "Np": 2.73, "O": -1.24}, "charges_of_unlike_sites_e": {"O1": -1.33, "O2": -1.22}, "mean_basin_volumes_Å3": {"Na": 8.1, "Np": 14.4, "O": 16.4}}, "structure": {"cell": {"a": 7.468, "c": 4.617}, "sites": [["Na", "8h", 0.1973, 0.4025, 0], ["Np", "2a", 0, 0, 0], ["O", "2b", 0, 0, 0.5], ["O", "8h", 0.0784, 0.7435, 0]], "relaxed_in": "r²SCAN+U (U = 1 eV on Np)", "starting_structure": "a measured one from the Crystallography Open Database"}, "ground_state": {"method": "r²SCAN+U", "program": "our DFT code", "energy_above_hull_meV_per_atom": 0, "magnetic_order": "antiferromagnetic"}, "notes_on_the_results": {"notes": ["The remaining notes are on the crystal's structure and ground state.", "The ground state's band edges weren't searched for again with spin–orbit coupling, so its gap with that may be too wide."]}, "run_times": {"this_property": ["Our DFT code, r²SCAN+U single point with Bader charges (40 atoms, 96 k-points, spin-polarised): 39 s on 16 vCPUs (AMD EPYC)."]}}